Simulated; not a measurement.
{"formula": "Sc6SbAs3S2", "space_group": "C2/m", "property": "Bader charges", "method": {"name": "r²SCAN, with Bader's analysis of the density", "program": "our DFT code", "known_error": "In our tests on over 100 crystals, our DFT code's and VASP's mean charges of an element differed by 0.01 e in the median, and by about 0.3 e at most, in perchlorates, where our DFT code's match a calculation with all the electrons."}, "notes": ["Sites are numbered by element in the order of the structure's list, and are given only where an element's atoms differ by 0.05 e or more.", "A Bader charge is not an oxidation state: in a salt it's usually smaller, and in an alloy it also counts how the atoms share the space.", "Our own script averages the atoms' charges, and gives any maximum of the density on a bond between two like atoms of a non-metal or metalloid to those atoms.", "Electrons between the atoms, as in an electride, count as an atom's unless the density has a maximum there.", "The values leave out spin–orbit coupling."], "structure": {"cell": {"a": 16.829, "b": 3.863, "c": 7.754, "beta": 103.28}, "sites": [["Sc", "4i", 0.1677, 0, 0.5849], ["Sc", "4i", 0.1736, 0, 0.0867], ["Sc", "4i", 0.4979, 0, 0.7336], ["Sb", "2a", 0, 0, 0], ["As", "2c", 0, 0, 0.5], ["As", "4i", 0.3351, 0, 0.1689], ["S", "4i", 0.3304, 0, 0.662]], "relaxed_in": "r²SCAN", "starting_structure": "a calculated one from the Alexandria database"}, "values": {"mean_charges_e": {"Sc": 1.65, "Sb": -1.56, "As": -1.77, "S": -1.52}, "charges_of_unlike_sites_e": {"Sc1": 1.69, "Sc2": 1.65, "Sc3": 1.61}, "mean_basin_volumes_Å3": {"Sc": 11.2, "Sb": 34.3, "As": 29.8, "S": 27.2}}, "ground_state": {"method": "r²SCAN", "program": "our DFT code", "energy_above_hull_meV_per_atom": 38, "magnetic_order": "none"}, "run_times": {"this_property": ["Our DFT code, r²SCAN single point with Bader charges (12 atoms, 392 k-points): 18 s on 16 vCPUs (AMD EPYC)."]}}